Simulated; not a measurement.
{"formula": "Li2WO3(TeO3)", "space_group": "P2_1/c", "property": "relaxed structure and ground state", "method": {"name": "BEEF-vdW", "program": "VASP 6.6.1", "in_general": "The crystal is relaxed with density functional theory in VASP, a plane-wave PAW code, using BEEF-vdW, a nonlocal van der Waals functional that was trained on molecules, solids and surfaces, with spin. DFT starts from a learned potential's guess (PET-MAD or PET-OMat) where that lies near the starting structure, and from the starting structure too where the guess goes far. A few collinear magnetic orders are tried wherever a moment survives, and the relaxation keeps the starting symmetry unless such an order lowers it. All this is at 0 K, for perfectly ordered crystals, without zero-point energy, spin–orbit coupling or a Hubbard U. VASP gives the energies, forces and stresses, and our own optimiser moves the atoms and the cell, with the stress corrected for the finite cutoff."}, "structure": {"cell": {"a": 5.447, "b": 13.386, "c": 8.618, "beta": 124.76}, "sites": [["Li", "4e", 0.039, 0.0631, 0.241], ["Li", "4e", 0.2646, 0.139, 0.02], ["W", "4e", 0.476, 0.093, 0.755], ["Te", "4e", 0.1779, 0.7102, 0.9289], ["O", "4e", 0.1685, 0.0577, 0.769], ["O", "4e", 0.1914, 0.692, 0.7064], ["O", "4e", 0.227, 0.2493, 0.6944], ["O", "4e", 0.3061, 0.0183, 0.1662], ["O", "4e", 0.308, 0.0922, 0.5084], ["O", "4e", 0.3239, 0.6542, 0.4611]], "relaxed_in": "BEEF-vdW", "starting_structure": "a measured one from the Crystallography Open Database", "before_relaxation": {"space_group": "P2_1/c", "cell": {"a": 5.395, "b": 12.944, "c": 8.527, "beta": 124.87}, "sites": [["Li", "4e", 0.043, 0.068, 0.2361], ["Li", "4e", 0.265, 0.146, 0.0212], ["W", "4e", 0.4721, 0.0929, 0.7549], ["Te", "4e", 0.1828, 0.7042, 0.9321], ["O", "4e", 0.1566, 0.0557, 0.7604], ["O", "4e", 0.1961, 0.6929, 0.7114], ["O", "4e", 0.2197, 0.2482, 0.6932], ["O", "4e", 0.3086, 0.0201, 0.1636], ["O", "4e", 0.3123, 0.0929, 0.5081], ["O", "4e", 0.331, 0.6574, 0.4691]]}}, "values": {"volume_Å3_per_atom": 12.9, "density_g_per_cm3": 5.42, "formation_energy_eV_per_atom": -1.91, "band_gap_eV": 3.67, "least_direct_gap_eV": 3.69, "magnetic_order": "none"}, "measured": ["Measured at 293 K: a = 5.395 Å, b = 12.944 Å, c = 8.527 Å and β = 124.87° (Nguyen and Halasyamani, Inorganic Chemistry, 2012; COD 4330276). The relaxed volume is 5.7% larger. In the measured cell, the relaxed fractional coordinates put every atom within 0.10 Å of its measured place."], "notes_on_the_results": {"notes": ["Relaxed Li₂WO₃(TeO₃): space group P2_1/c, 40 atoms in the primitive cell, 12.90 Å³ per atom, 5.42 g/cm³", "Neighbours: Li1 has 4 O at 1.94 to 2.12 Å [LiO₄, with angles of 101, 104, 115 and 125°; 1 more O at 2.83 Å]. Li2 has 5 O at 1.98 to 2.23 Å. W has 6 O (3 at 1.77 to 1.81 and 3 at 2.11 to 2.38 Å) [WO₆ octahedron, uneven bonds, angles 76 to 103°]. Te has 3 O (1 at 1.90, 1 at 1.94 and 1 at 1.98 Å) [TeO₃ trigonal pyramid]. O1 has 1 W at 1.81 Å and 2 Li at 1.95 and 2.20 Å. O2 has 1 Te at 1.98 Å, 1 W at 2.11 Å and 1 Li at 2.23 Å. O3 has 1 Te at 1.90 Å, 1 Li at 2.21 Å and 1 W at 2.38 Å. O4 has 1 W at 1.78 Å and 2 Li at 1.98 and 1.99 Å. O5 has 1 W at 1.77 Å and 1 Li at 1.94 Å. O6 has 1 Te at 1.94 Å, 2 Li at 2.12 and 2.16 Å and 1 W at 2.19 Å. The shortest Li–Li distance is 2.97 Å and Li–W 3.15 Å.", "Formation energy: −1.910 eV per atom, from bcc Li (space group Im-3m), bcc W (space group Im-3m), trigonal Te (space group P3_121) and O₂ molecules.", "Magnetism: no moments survive from a start with parallel spins.", "Band gap (BEEF-vdW): 3.67 eV, indirect, from Γ to a point near k = (0.03, 0, −0.31). At their nearest, the two edges' k-points lie 0.25 Å⁻¹ apart. The least direct gap is 3.69 eV, at Γ. Here k is in the reciprocal axes of the conventional cell."]}, "run_times": {"this_calculation": ["The learned potential PET-MAD, first guess at the structure, which DFT may not use (40 atoms): 13 s on 4 vCPUs (Intel Xeon).", "VASP, BEEF-vdW single point, 2 runs (40 atoms): 2.5 min (12 k-points, spin-polarised, light settings) and 7.3 min (48 k-points) on 32 vCPUs.", "The learned potential PET-OMat, finite-difference Hessian to precondition DFT's relaxation (40 atoms): 14 s on 4 vCPUs (Intel Xeon).", "VASP, BEEF-vdW relaxation (40 atoms, 12 k-points, 6 steps): 17 min on 32 vCPUs (AMD EPYC).", "VASP, BEEF-vdW single point with band energies (40 atoms, 20 k-points, bands at 126 k-points): 24 min on 32 vCPUs (AMD EPYC).", "Together these used 27 vCPU-hours."]}}